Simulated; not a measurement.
{"series": "The midpoint of the slip by 1/6[1 1 -2] on (1 1 1) in fcc Ni(1−x)Pt(x)", "what_changes": "the composition", "about": "These values are gathered from the members' own records, and the series may have further members that aren't given here. A pair of members is compared in the methods that have both. The methods disagree on it if two put it in opposite orders, each by more than any stated margin, and it's otherwise too close to tell if one is within that margin. Signs are counted likewise. A percentage is null where the mean size is within the margin. Agreement between methods doesn't show that they're right.", "quantities": [{"quantity": "the fault's energy, in mJ/m²", "methods_and_checks": ["The energy of slip hasn't been checked against measurements."], "members": [{"member": "x = 0"}, {"member": "x = 0.083"}, {"member": "x = 0.167"}, {"member": "x = 0.25"}]}]}